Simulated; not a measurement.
{"fragment": "NH3", "formula": "H3N", "covered_by": "Cl*, 10 in the cell, or 8.9 a nm²", "face": "Mo(110)", "about": "Part of a network of reactions for the thermal atomic layer deposition of Mo on itself. The slab was cut from the crystal at rev-vdW-DF2's lattice (a = 3.149 Å), and is 6.7 Å thick, with its lowest 50% of atoms held. In rev-vdW-DF2's tests of this slab with Cl, CO and an adatom, a finer k-mesh than the energies' moved an energy of adsorption by up to 0.03 eV (1.5%), a wider cell (where the site was the same) by 0.02 eV (0.8%), and more held layers by 0.02 eV (0.9%), where the percentages are of those energies' mean size. ", "method": "Plane-wave PAW DFT in our DFT code. rev-vdW-DF2 made the structures and vibrations, from starts that learned potentials proposed, and r²SCAN+rVV10, optB88-vdW and RPBE are single points on those structures. optB88-vdW is close kin to rev-vdW-DF2, so their agreement shows little. RPBE has no dispersion, so it binds large fragments too weakly, to the slab and to each other. A star marks what is adsorbed. Energies are electronic, with no zero-point energy unless they say so. PET-MAD ran with D3 dispersion. The slab is Mo64, with its lowest 32 atoms held, in a cell of 1.12 nm² by 25 Å, with a dipole correction. Its k-mesh is 2×2 shifted for structures and 3×3 for energies, which are extrapolated from a Gaussian smearing of 0.2 eV. Each energy had a search for lower electronic states. rev-vdW-DF2's also tested for a magnet, and the other methods have spin only where it found one. In a bond or a structure the slab's atoms are marked (s) and the layer's (l), and z is from the slab's highest atom under the layer alone. Atoms count as bonded within 1.22 times the sum of their covalent radii plus 0.1 Å, and hollows of different stacking aren't told apart. Wavenumbers are with the slab held still, so by the reduced mass the stretch of a bond to one of its atoms is too low, by up to about half where that atom is much the lighter. The layer is held still too, so the stretch of a heavy atom's bond to one of its light atoms can be several times too low. The layer's copies are spectators, and whatever the equation names is added to them. Every structure has that same count, which stay whole on the slab but are arranged anew, and its energy is taken against the layer alone, as its own search arranged it, which needn't be the lowest way. What is added can squeeze the spectators into the rest of a small cell, which can cost more than on a wide face at this coverage. Only a metal atom that is added, bare or in a complex, may bond to spectators, and not if one of its ligands is their like. Any other bond to one counts as another species, and so as another step. Whether such a layer would form, or last at a process's temperature, isn't tested here.", "the_layer_alone_in_rev-vdW-DF2": {"copies_by_their_bonds": {"Cl to 3 Mo": 10}}, "known_errors": ["Against 9 binding energies of H, O and small molecules on Ru, Rh and Ir, derived from measurements, the mean absolute error was 0.33 eV (29% of the mean size) in rev-vdW-DF2, 0.49 (43%) in r²SCAN+rVV10, 0.33 (29%) in optB88-vdW and 0.29 (25%) in RPBE. In rev-vdW-DF2, all of them were too strong. RPBE's error is mostly that of NH₃ and two alkanes, which it binds too weakly or not at all. In rev-vdW-DF2, 7 differences between them of over 0.2 eV (0.61 on average) were 25% off, and 100% had the right sign. So rev-vdW-DF2 missed our pass mark (0.2 eV and 25%, with differences under 50% off and 85% right in sign). Trends between faces are barely tested. No measured case had a halogen, a precursor or a large ligand, or was on Mo or a compound.", "That check is of clean faces. Among spectators only two values were checked, water's binding among O on Ru and CO's barrier to burning among O on Rh (with 0.44 of a layer, against the measured 0.5), and the mean absolute error was 0.18 eV (20% of the mean size) in rev-vdW-DF2, 0.33 (37%) in r²SCAN+rVV10, 0.18 (21%) in optB88-vdW and 0.27 (30%) in RPBE. These are too few for a pass.", "A lower arrangement may exist. A fragment that is no step's reactant has seldom had such a start.", "Of 161 random states and tops on covered faces, a search twice as long from another seed found one lower by over 0.1 eV for 29 (18%), by 1.12 eV at most, and only a higher one for 25. It found one for 1 of the 2 that had none.", "In 14 random cases with no spin in the narrower cells, VASP's r²SCAN+rVV10 gave the saddles' heights over their two ends within 0.008 eV of this program's on average (1.0% of their mean size), and 0.04 eV at worst."], "search": "The learned potential PET-MAD relaxed 56 starts, and then 32 changes to the lowest. Another learned potential relaxed the lowest again. DFT relaxed 5 of the proposed structures.", "reaction": "NH3(g) → NH3*", "its_energy_eV": {"covered": {"rev-vdW-DF2": -0.35, "r²SCAN+rVV10": -0.36, "optB88-vdW": -0.44, "RPBE": 0.34, "range": "0.78 eV, 209% of their mean size (0.09 eV without RPBE)", "signs": "differ, but only by RPBE's"}, "clean": {"rev-vdW-DF2": -1.12, "r²SCAN+rVV10": -1.21, "optB88-vdW": -1.12, "RPBE": -0.67}}, "rise_from_the_clean_face_eV": {"rev-vdW-DF2": 0.77, "r²SCAN+rVV10": 0.86, "optB88-vdW": 0.68, "RPBE": 1.0, "range": "0.32 eV, 39% of their mean size (0.18 eV without RPBE)", "signs": "agree"}, "in_rev-vdW-DF2": {"bonded": "N to 1 Mo", "bonded_on_the_clean_face": "N to 1 Mo", "bonds_to_the_slab_Å": {"N1–Mo(s)": [2.26]}, "own_bonds_Å": {"N1–H2": 1.03, "N1–H3": 1.03, "N1–H4": 1.03}, "bader_charge_e": 0.1, "bader_charges_e": {"N1": -1.09, "H2": 0.39, "H3": 0.4, "H4": 0.4}, "work_function_eV": {"the_layer_alone": 4.63, "with_it": 4.7}, "wavenumbers_cm-1": "126 185 211 346 609 677 1217 1530 1585 3271 3367 3392", "to_the_nearest_spectators_Å": ["H4–Cl(l) 2.45", "H3–Cl(l) 2.45", "H2–Cl(l) 2.65"], "structure_Å": "N1 0.00 0.00 2.10; H2 -0.81 0.58 2.34; H3 -0.17 -0.92 2.53; H4 0.82 0.46 2.53; Mo(s) 0.28 -0.20 -0.13; Cl(l) 1.87 2.66 2.26; Cl(l) -1.89 -2.65 2.26; Cl(l) -3.38 0.51 1.68"}, "run_times": ["a search for a fragment's layers with the learned potential PET-MAD (80 atoms): 1,005 s on 16 vCPUs (AMD EPYC).", "anneals by molecular dynamics, and relaxations with a learned potential, and not DFT (74 atoms): 76 s on one shared H100.", "relaxations with a learned potential, and not DFT, 2 runs (74 to 78 atoms): 2 s each on one shared H100.", "rev-vdW-DF2 relaxation of a slab in our DFT code, 10 runs (74 to 78 atoms): 46 to 197 s each on 16 vCPUs (AMD EPYC).", "rev-vdW-DF2 single point on a slab in our DFT code, with a search for lower electronic states, 4 runs (74 to 78 atoms): 24 to 526 s each on 16 vCPUs (AMD EPYC).", "a search for a fragment's poses with the learned potential PET-MAD (68 atoms): 48 s on 16 vCPUs (AMD EPYC).", "a search for a fragment's poses among spectators with the learned potential PET-MAD (78 atoms): 232 s on 16 vCPUs (AMD EPYC).", "r²SCAN+rVV10 single point on a slab in our DFT code, with a search for lower electronic states, 2 runs (74 to 78 atoms): 152 to 171 s each on 16 vCPUs (AMD EPYC).", "optB88-vdW single point on a slab in our DFT code, with a search for lower electronic states, 2 runs (74 to 78 atoms): 42 to 72 s each on 16 vCPUs (AMD EPYC).", "RPBE single point on a slab in our DFT code, with a search for lower electronic states, 2 runs (74 to 78 atoms): 41 to 53 s each on 16 vCPUs (AMD EPYC).", "rev-vdW-DF2 force constants of an adsorbate by finite differences in our DFT code (78 atoms): 328 s on 16 vCPUs (AMD EPYC)."]}